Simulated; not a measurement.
{"formula": "Y4O(NO3)(OH)9", "space_group": "P2_1", "property": "elastic stiffness", "method": {"name": "r²SCAN, from the stresses under strains of about 1% with the atoms relaxed, at 0 K", "program": "dft", "known_error": "In our tests of r²SCAN on semiconductors and insulators without moments, the bulk modulus was typically 6% from the measured one (167 crystals), and the shear modulus 4%, mostly too high (57)."}, "notes": ["The constants are the independent ones, in Voigt's notation, with x along a and y in the plane of a and b.", "The first three moduli are a polycrystal's, as Hill's means of Reuss's and Voigt's bounds, and they give the sound speeds and the Debye temperature. The hydrostatic bulk modulus is a single crystal's, in the limit of zero pressure. The minimum conductivity is Cahill's estimate of what vibrations alone would carry in the same solid fully disordered, at high temperature, and isn't the crystal's.", "An elastically stable crystal can still have unstable vibrations.", "The remaining notes are on the crystal's structure and ground state.", "The gap in r²SCAN is typically 20 to 30% too narrow, by our tests."], "values": {"bulk_modulus_GPa": 70.4, "shear_modulus_GPa": 36.3, "young_modulus_GPa": 92.9, "poisson_ratio": 0.28, "elastically_stable": true, "elastic_constants_GPa": {"C11": 137, "C12": 47.4, "C13": 48.0, "C22": 115, "C23": 44.0, "C33": 107, "C44": 34.1, "C55": 37.8, "C66": 37.2, "C15": 0.7, "C25": 2.0, "C35": 3.1, "C46": 2.1}, "density_g_per_cm3": 3.57, "hydrostatic_bulk_modulus_GPa": 69.9, "bulk_modulus_bounds_GPa": [69.9, 70.9], "shear_modulus_bounds_GPa": [36.1, 36.5], "universal_anisotropy_index": 0.06, "bulk_over_shear_modulus": 1.94, "young_moduli_along_x_y_z_GPa": [107, 90.7, 82.2], "linear_compressibilities_along_x_y_z_per_TPa": [3.56, 5.03, 5.72], "longitudinal_sound_speed_km_per_s": 5.77, "transverse_sound_speed_km_per_s": 3.19, "mean_sound_speed_km_per_s": 3.55, "debye_temperature_K": 489, "minimum_lattice_thermal_conductivity_W_per_m_K": 1.4}, "structure": {"cell": {"a": 3.623, "b": 16.411, "c": 9.362, "beta": 101.37}, "sites": [["N", "2a", 0.1955, 0.0006, 0.2542], ["H", "2a", 0.0199, 0.4784, 0.0657], ["H", "2a", 0.0708, 0.1593, 0.1454], ["H", "2a", 0.0871, 0.8501, 0.1667], ["H", "2a", 0.2945, 0.548, 0.5135], ["H", "2a", 0.3169, 0.3582, 0.5963], ["H", "2a", 0.2755, 0.9095, 0.5248], ["H", "2a", 0.36, 0.6868, 0.7045], ["H", "2a", 0.4786, 0.893, 0.9458], ["H", "2a", 0.6354, 0.0596, 0.0452], ["Y", "2a", 0.1325, 0.3297, 0.273], ["Y", "2a", 0.2069, 0.722, 0.4003], ["Y", "2a", 0.368, 0.0399, 0.7328], ["Y", "2a", 0.4704, 0.2272, 0.9466], ["O", "2a", 0.0502, 0.2135, 0.1034], ["O", "2a", 0.0224, 0.9624, 0.1449], ["O", "2a", 0.1202, 0.0733, 0.2736], ["O", "2a", 0.0811, 0.47, 0.1699], ["O", "2a", 0.0939, 0.791, 0.175], ["O", "2a", 0.2116, 0.5764, 0.422], ["O", "2a", 0.259, 0.3105, 0.5355], ["O", "2a", 0.3275, 0.7367, 0.6497], ["O", "2a", 0.3174, 0.9104, 0.6294], ["O", "2a", 0.351, 0.1753, 0.7194], ["O", "2a", 0.443, 0.9649, 0.3454], ["O", "2a", 0.4967, 0.0899, 0.964], ["O", "2a", 0.4547, 0.8399, 0.9019]], "relaxed_in": "r²SCAN", "starting_structure": "a calculated one from the Materials Project"}, "ground_state": {"method": "r²SCAN", "program": "dft", "energy_above_hull_meV_per_atom": 0, "magnetic_order": "none"}, "run_times": {"this_property": ["r²SCAN relaxation in a fixed cell for the elastic constants, 9 runs (54 atoms, 48 k-points): from 25 s (1 step) to 2.5 min (7 steps) on 16 vCPUs (AMD EPYC), summing to 12 min."]}}